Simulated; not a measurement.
{"formula": "UBr4Cl", "space_group": "P-1", "property": "magnetic ground state among collinear orders", "method": {"name": "r²SCAN+rVV10", "program": "dft", "known_error": "On compounds of Ce, Yb and the actinides in our tests, it told rightly whether a magnet has a net moment or is an antiferromagnet in 29 of 41, and gave moments to 30 of 43 that have no magnetic order. Its competing phases and elements may have used any of our builds. Put on one zero, their energies agreed within 0.13 meV per atom in nine of ten, but about one magnetic run in fifty ended in another state."}, "notes": ["The moments are spins alone, and a site's is that within a sphere whose radius is about 0.4 of its atom's shortest bond.", "A label such as Br1 counts that element's sites, in the structure's order.", "The values with spin–orbit coupling rest on a further run, with no atom moved and the spins started along c. All the others leave it out. A small change in an actinide's spin doesn't show that the coupling matters little.", "A partly filled 5f shell has several states in r²SCAN, and a calculation can end in one that is up to 0.1 eV per atom above the lowest, with another gap and another ranking of the magnetic orders.", "The moments on uranium are the spins alone, without the orbital moment, which opposes the spin and is usually as large or larger. The real moments on uranium, and their order, may be quite different, or they may vanish.", "r²SCAN puts the filled 5f levels of uranium too high and the empty ones too low, so the real gap may be much wider than r²SCAN's, as it was by 1.5 to 2 eV in our tests of three dioxides.", "With spin–orbit coupling a gap in r²SCAN+rVV10 is usually too narrow, so it needn't be nearer the real one than the gap without."], "caution": "Some of these results are doubtful; see the notes after them.", "values": {"magnetic_order": "antiferromagnetic", "kind_of_order_is_decided_in_this_method": true, "net_moment_μB_per_formula_unit": 0.0, "site_moments_μB": {"U": [1.13, -1.13], "Br1": [0.04, -0.04], "Br3": [0.06, -0.06], "Br4": [0.04, -0.04], "Cl": [0.05, -0.05]}, "with_spin_orbit": {"sizes_of_spin_moments_μB": {"U": 1.03}}, "without_it_on_the_same_k_points": {"sizes_of_spin_moments_μB": {"U": 1.13}}, "list_of_orders": [{"order": "the ground state's order (spins opposed in all of the U–U pairs at 4.30 Å, none at 6.51 Å, none at 6.53 Å, all at 7.24 Å and none at 7.28 Å)", "energy_meV_per_magnetic_atom": -1.4}, {"order": "spins opposed in all of the U–U pairs at 4.30 Å, none at 6.51 Å, all at 6.53 Å, all at 7.24 Å and none at 7.28 Å", "energy_meV_per_magnetic_atom": -1.2}, {"order": "spins opposed in all of the U–U pairs at 4.30 Å, all at 6.51 Å, none at 6.53 Å, all at 7.24 Å and none at 7.28 Å", "energy_meV_per_magnetic_atom": -1.2}, {"order": "spins opposed in all of the U–U pairs at 4.30 Å, all at 6.51 Å, none at 6.53 Å, none at 7.24 Å and all at 7.28 Å", "energy_meV_per_magnetic_atom": -1.2}, {"order": "parallel spins", "energy_meV_per_magnetic_atom": 0}]}, "structure": {"cell": {"a": 6.528, "b": 7.238, "c": 10.113, "alpha": 107.82, "beta": 90.89, "gamma": 115.56}, "sites": [["U", "2i", 0.1054, 0.2184, 0.2156], ["Br", "2i", 0.0794, 0.806, 0.5585], ["Br", "2i", 0.2677, 0.1921, 0.9531], ["Br", "2i", 0.3179, -0.002, 0.255], ["Br", "2i", 0.4731, 0.5928, 0.3387], ["Cl", "2i", 0.1087, 0.6017, 0.8476]], "relaxed_in": "r²SCAN+rVV10", "starting_structure": "a calculated one from the Open Quantum Materials Database"}, "ground_state": {"method": "r²SCAN+rVV10", "program": "dft", "energy_above_hull_meV_per_atom": 2}, "notes_on_the_results": {"notes": ["By their coarse meshes of k-points, the list's energies can be several meV off.", "Spins are opposed in all of the U–U pairs at 4.30 Å. The spins form (010) layers 2.7 to 3.4 Å apart, two up and two down.", "This is the lowest state found from 22 collinear starts. The list's distances and energies, per U, are from rougher runs with fewer k-points, on the structure relaxed from parallel spins. With the full k-points, and relaxed only where that promised a gain, this state lies 1.4 meV per U below parallel spins. Relaxing this order promised next to no gain, so its structure is the one to which the parallel start relaxed. The list leaves out further states, from −1.1 up."]}}